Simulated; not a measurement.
{"formula": "Rb4Ce3PaS8", "space_group": "R-3m", "property": "plasma frequency and Fermi velocity", "method": {"name": "r²SCAN+rVV10", "program": "The DFT code and BoltzTraP2 26.3.1", "known_error": "In our tests on 28 metals, its plasma frequencies missed the measured ones by 13% in the median and were mostly too high, most of all in the magnets Fe and FeSn, at 1.7 and 2.6 times the measured."}, "notes": ["BoltzTraP2 interpolated the bands from 336 irreducible k-points. The sums over the Fermi surface are at 300 K, without spin–orbit coupling, averaged over magnetic domains. The plasma frequency is Drude's, unscreened. All electrons are taken to have one mean free path λ, which isn't calculated. Correlations that make electrons heavier are left out.", "In reality an actinide's 5f bands are much changed by spin–orbit coupling and by correlation, which are left out, so these figures are only a rough guide wherever those bands reach the Fermi level.", "These are the figures of the magnetic order that is given, and can change much with that order.", "Where Ce's 4f states lie at the Fermi level, their correlation can make the real velocity and plasma frequency far lower.", "The remaining notes are on the crystal's structure and ground state.", "Few compounds of Pa have been made, so a missing competing phase is likelier than usual.", "r²SCAN leaves the 4f electron of trivalent Ce at the Fermi level, which can make an insulator a metal. A partly filled 4f shell has several states in r²SCAN, and a calculation can end in one that is up to 0.1 eV per atom above the lowest.", "A partly filled 5f shell has several states in r²SCAN, and a calculation can end in one that is up to 0.1 eV per atom above the lowest, with another gap and another ranking of the magnetic orders.", "r²SCAN puts the filled 5f levels of protactinium too high and the empty ones too low, which can close a gap, and then makes its magnetic order unreliable.", "r²SCAN+rVV10 can give a metal moments that are too large, or that the real one lacks, and can choose the wrong order."], "caution": "The crystal's structure or ground state is in some doubt; see the notes after the results.", "structure": {"cell": {"a": 8.416, "c": 22.834}, "sites": [["Rb", "3a", 0, 0, 0], ["Rb", "9e", 0.5, 0, 0], ["Ce", "9d", 0.5, 0, 0.5], ["Pa", "3b", 0, 0, 0.5], ["S", "6c", 0, 0, 0.2339], ["S", "18h", 0.1617, 0.8383, 0.5663]], "relaxed_in": "r²SCAN+rVV10", "starting_structure": "a calculated one from the Alexandria database"}, "values": {"plasma_frequency_eV": 0.82, "rms_fermi_velocity_1e5_m_per_s": 1.31, "resistivity_times_mean_free_path_1e-16_ohm_m2": 113, "lowest_plasma_frequency_eV": 0.79, "highest_plasma_frequency_eV": 0.89, "resistivity_times_mean_free_path_along_best_axis_1e-16_ohm_m2": 112, "resistivity_times_mean_free_path_along_worst_axis_1e-16_ohm_m2": 114, "spin_polarisation_of_current_percent": 94}, "ground_state": {"method": "r²SCAN+rVV10", "program": "dft", "energy_above_hull_meV_per_atom": 23, "magnetic_order": "ferromagnetic"}, "notes_on_the_results": {"notes": ["The plasma frequency is 0.79 eV in the ab plane and 0.89 along c, with a root mean square of 0.82.", "The resistivity times λ is 112 × 10⁻¹⁶ Ω m² in the ab plane and 114 along c, with a harmonic mean of 113.", "The mean plasma frequency is 0.81 eV for the majority spin and 0.15 eV for the minority spin, which add in squares. In these sums the two spins have 0.43 and 0.01 states per eV and atom, with root-mean-square velocities of 1.30 and 1.44 × 10⁵ m/s. With one relaxation time, the current's spin polarisation is 94%, in favour of the majority spin.", "The remaining notes are on the crystal's structure and ground state.", "The ground state's moments on protactinium are the spins alone, without the orbital moments that spin–orbit coupling brings. The real moments on protactinium, and their order, may be quite different, or they may vanish."]}, "run_times": {"this_property": ["r²SCAN+rVV10 single point with band energies, 5 runs (16 atoms, 8×8×8 k-mesh, spin-polarised): from 16 min (bands at 55 k-points) to 36 min (bands at 336 k-points) on 16 vCPUs (Intel Xeon), summing to 1.9 h.", "BoltzTraP2, band interpolation and Boltzmann transport, 3 runs (16 atoms, 16 bands): from 3 s (55 irreducible k-points) to 4 s (336 irreducible k-points) on 4 vCPUs (AMD EPYC), summing to 10 s.", "Together these used 31 vCPU-hours."]}}